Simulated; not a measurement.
{"fragment": "MoCp(CO)2(NO)", "formula": "MoC7H5NO3", "covered_by": "(Cp)*, 2 in the cell, or 1.1 a nm²", "abbreviations": {"Cp": "cyclopentadienyl, C5H5"}, "face": "Mo(110)", "about": "Part of a network of reactions for the thermal atomic layer deposition of Mo on itself. The slab was cut from the crystal at rev-vdW-DF2's lattice (a = 3.149 Å), and is 6.7 Å thick, with its lowest 50% of atoms held. In rev-vdW-DF2's tests of this slab with Cl, CO and an adatom, a finer k-mesh than the energies' moved an energy of adsorption by up to 0.03 eV (1.5%), a wider cell (where the site was the same) by 0.02 eV (0.8%), and more held layers by 0.02 eV (0.9%), where the percentages are of those energies' mean size. ", "method": "Plane-wave PAW DFT in our DFT code. rev-vdW-DF2 made the structures and vibrations, from starts that learned potentials proposed, and r²SCAN+rVV10, optB88-vdW and RPBE are single points on those structures. optB88-vdW is close kin to rev-vdW-DF2, so their agreement shows little. RPBE has no dispersion, so it binds large fragments too weakly, to the slab and to each other. A star marks what is adsorbed. Energies are electronic, with no zero-point energy unless they say so. PET-MAD ran with D3 dispersion. The slab is Mo100, with its lowest 50 atoms held, in a cell of 1.75 nm² by 25 Å, with a dipole correction. Its k-mesh is 2×2 shifted for structures and 3×3 for energies, which are extrapolated from a Gaussian smearing of 0.2 eV. Each energy had a search for lower electronic states. rev-vdW-DF2's also tested for a magnet, and the other methods have spin only where it found one. In a bond or a structure the slab's atoms are marked (s) and the layer's (l), and z is from the slab's highest atom under the layer alone. Atoms count as bonded within 1.22 times the sum of their covalent radii plus 0.1 Å, and hollows of different stacking aren't told apart. Wavenumbers are with the slab held still, so by the reduced mass the stretch of a bond to one of its atoms is too low, by up to about half where that atom is much the lighter. The layer is held still too, so the stretch of a heavy atom's bond to one of its light atoms can be several times too low. The layer's copies are spectators, and whatever the equation names is added to them. Every structure has that same count, which stay whole on the slab but are arranged anew, and its energy is taken against the layer alone, as its own search arranged it, which needn't be the lowest way. What is added can squeeze the spectators into the rest of a small cell, which can cost more than on a wide face at this coverage. Only a metal atom that is added, bare or in a complex, may bond to spectators, and not if one of its ligands is their like. Any other bond to one counts as another species, and so as another step. Whether such a layer would form, or last at a process's temperature, isn't tested here.", "the_layer_alone_in_rev-vdW-DF2": {"copies_by_their_bonds": {"C to 1 Mo; C to 2 Mo (×4)": 2}}, "known_errors": ["Against 9 binding energies of H, O and small molecules on Ru, Rh and Ir, derived from measurements, the mean absolute error was 0.33 eV (29% of the mean size) in rev-vdW-DF2, 0.49 (43%) in r²SCAN+rVV10, 0.33 (29%) in optB88-vdW and 0.29 (25%) in RPBE. In rev-vdW-DF2, all of them were too strong. RPBE's error is mostly that of NH₃ and two alkanes, which it binds too weakly or not at all. In rev-vdW-DF2, 7 differences between them of over 0.2 eV (0.61 on average) were 25% off, and 100% had the right sign. So rev-vdW-DF2 missed our pass mark (0.2 eV and 25%, with differences under 50% off and 85% right in sign). Trends between faces are barely tested. No measured case had a halogen, a precursor or a large ligand, or was on Mo or a compound.", "In all 26 whole reactions that were checked against tabulated enthalpies (of metal halides, carbonyls and RuO₄), all four methods put the way from the gaseous precursor to the film too far uphill, by a mean 1.6 to 1.9 eV a molecule (47% to 57% of the mean size). Their spread doesn't show this error, and how it's shared among the steps is unknown.", "That check is of clean faces. Among spectators only two values were checked, water's binding among O on Ru and CO's barrier to burning among O on Rh (with 0.44 of a layer, against the measured 0.5), and the mean absolute error was 0.18 eV (20% of the mean size) in rev-vdW-DF2, 0.33 (37%) in r²SCAN+rVV10, 0.18 (21%) in optB88-vdW and 0.27 (30%) in RPBE. These are too few for a pass.", "A lower arrangement may exist. A fragment that is no step's reactant has seldom had such a start.", "Of 161 random states and tops on covered faces, a search twice as long from another seed found one lower by over 0.1 eV for 29 (18%), by 1.12 eV at most, and only a higher one for 25. It found one for 1 of the 2 that had none.", "In 14 random cases with no spin in the narrower cells, VASP's r²SCAN+rVV10 gave the saddles' heights over their two ends within 0.008 eV of this program's on average (1.0% of their mean size), and 0.04 eV at worst."], "search": "The learned potential PET-MAD relaxed 56 starts, and then 32 changes to the lowest. The starts brought the free molecule down onto the layer or into a hole in it, or took its poses from the clean face, so a lower form may lie behind a barrier. Some were set aside, as it broke up (12 starts). Another learned potential relaxed the lowest again. DFT relaxed 4 of the proposed structures.", "reaction": "MoCp(CO)2(NO)(g) → MoCp(CO)2(NO)*", "its_energy_eV": {"covered": {"rev-vdW-DF2": -6.23, "r²SCAN+rVV10": -6.87, "optB88-vdW": -6.07, "RPBE": -3.41, "range": "3.46 eV, 61% of their mean size (0.80 eV without RPBE)", "signs": "agree"}}, "entrance": "PET-MAD pressed the molecule through the layer onto the slab and lifted it off in several ways, and DFT relaxed only the highest point of the lowest one or two, with the height of its centre held and springs that keep its bonds from stretching far, which can raise it. A point whose layer then moved by over 0.8 Å is passed over, so the easiest way in may be lower. It lay 4.4 Å from the slab, and at -0.33 eV against the free molecule in rev-vdW-DF2. So no clear barrier over the gas was seen, but the potential may hide one further in.", "in_rev-vdW-DF2": {"bonded": "Mo to 3 Mo; C to 3 Mo (×2); O to 2 Mo (×2); O to 1 Mo; N to 3 Mo", "bonds_to_the_slab_Å": {"Mo1–Mo(s)": [2.8, 2.92, 2.95], "C12–Mo(s)": [2.21, 2.24, 2.31], "O13–Mo(s)": [2.12, 2.32], "C14–Mo(s)": [2.19, 2.34, 2.43], "O15–Mo(s)": [2.14], "N16–Mo(s)": [2.1, 2.2, 2.26], "O17–Mo(s)": [2.1, 2.28]}, "own_bonds_Å": {"Mo1–C2": 2.35, "Mo1–C4": 2.34, "C2–C4": 1.43, "Mo1–C6": 2.35, "C4–C6": 1.43, "Mo1–C8": 2.36, "C6–C8": 1.43, "Mo1–C10": 2.35, "C2–C10": 1.43, "C8–C10": 1.43, "Mo1–C12": 2.01, "C12–O13": 1.36, "Mo1–C14": 2.02, "C14–O15": 1.3, "Mo1–N16": 2.0, "N16–O17": 1.48}, "bader_charge_e": -2.99, "bader_charges_e": {"Mo1": 1.38, "C2": -0.13, "C4": -0.12, "C6": -0.12, "C8": -0.13, "C10": -0.12, "C12": -0.29, "O13": -1.08, "C14": -0.1, "O15": -1.1, "N16": -0.83, "O17": -0.71}, "work_function_eV": {"the_layer_alone": 4.06, "with_it": 3.79}, "wavenumbers_cm-1": "50 60 70 128 141 147 187 218 231 300 306 317 335 340 353 355 364 393 422 452 469 532 547 592 597 613 699 793 803 821 822 825 889 898 997 1000 1046 1048 1055 1109 1240 1245 1346 1348 1413 1414 3132 3137 3147 3149 3158", "to_the_nearest_spectators_Å": ["O15–H(l) 2.30", "O15–H(l) 2.49"], "structure_Å": "Mo1 0.00 0.00 2.31; C2 1.12 -0.76 4.23; H3 2.00 -1.39 4.12; C4 1.11 0.66 4.26; H5 1.98 1.31 4.19; C6 -0.25 1.09 4.38; H7 -0.60 2.12 4.39; C8 -1.08 -0.07 4.41; H9 -2.16 -0.07 4.47; C10 -0.23 -1.21 4.32; H11 -0.56 -2.25 4.28; C12 1.64 0.70 1.38; O13 2.97 0.73 1.67; C14 -1.51 1.14 1.59; O15 -2.51 1.81 2.07; N16 -0.18 -1.69 1.25; O17 0.29 -3.05 1.58; Mo(s) -1.72 -0.70 0.02; Mo(s) 1.07 -0.78 -0.15; Mo(s) 0.13 1.88 0.09; Mo(s) 2.82 1.89 -0.10; Mo(s) 3.78 -0.70 0.02; Mo(s) -2.72 1.91 -0.06; Mo(s) -0.86 -3.32 -0.16; Mo(s) 1.89 -3.37 -0.01; H(l) -3.91 0.07 2.62; H(l) -4.17 3.63 2.43"}, "notes": ["So that value says nothing of the layer's effect, and isn't given."], "doubts": ["Some of these results are doubtful; see the notes after them."], "notes_on_the_results": {"doubts": ["On PET-MAD 12 of 56 starts of MoCp(CO)2(NO)* broke up, so it may split where it reaches the slab, as most of those starts put it in a ready hole in the layer. Its state is only the lowest that stayed whole."]}, "run_times": ["a search for a fragment's layers with the learned potential PET-MAD (190 atoms): 2,971 s on 16 vCPUs (AMD EPYC).", "anneals by molecular dynamics, and relaxations with a learned potential, and not DFT (120 atoms): 97 s on one shared H100.", "relaxations with a learned potential, and not DFT, 2 runs (120 to 137 atoms): 1 to 3 s each on one shared H100.", "rev-vdW-DF2 relaxation of a slab in our DFT code, 8 runs (120 to 137 atoms): 166 to 1,131 s each on 16 vCPUs (AMD EPYC, Intel Xeon).", "rev-vdW-DF2 single point on a slab in our DFT code, with a search for lower electronic states, 3 runs (120 atoms): 59 to 611 s each on 16 vCPUs (AMD EPYC, Intel Xeon).", "a search for a fragment's poses with the learned potential PET-MAD (117 atoms): 1,291 s on 16 vCPUs (AMD EPYC).", "a search for a fragment's poses among spectators with the learned potential PET-MAD (137 atoms): 2,029 s on 16 vCPUs (AMD EPYC).", "r²SCAN+rVV10 single point on a slab in our DFT code, with a search for lower electronic states, 4 runs (120 to 137 atoms): 259 to 610 s each on 16 vCPUs (AMD EPYC).", "optB88-vdW single point on a slab in our DFT code, with a search for lower electronic states, 4 runs (120 to 137 atoms): 110 to 270 s each on 16 vCPUs (AMD EPYC, Intel Xeon).", "RPBE single point on a slab in our DFT code, with a search for lower electronic states, 4 runs (120 to 137 atoms): 79 to 246 s each on 16 vCPUs (AMD EPYC, Intel Xeon).", "a run of our DFT code that needed more memory, 3 runs (120 to 137 atoms): 315 to 1,143 s each on 16 vCPUs (AMD EPYC, Intel Xeon).", "rev-vdW-DF2 single point on a slab in our DFT code, with a search for lower electronic states, 3 runs (120 to 137 atoms): 365 to 908 s each on 32 vCPUs (AMD EPYC, Intel Xeon).", "rev-vdW-DF2 force constants of an adsorbate by finite differences in our DFT code, 3 runs (137 atoms): 1,087 to 5,425 s each on 16 vCPUs (AMD EPYC, Intel Xeon).", "rev-vdW-DF2 relaxation with a molecule's height held in our DFT code, with the learned potential PET-MAD choosing the steps, 2 runs (137 atoms): 458 to 1,024 s each on 16 vCPUs (AMD EPYC, Intel Xeon)."]}